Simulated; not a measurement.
{"material": "amorphous Hf₀.₇Si₀.₃O₂ on 4H-SiC", "family": "amorphous insulators on GaN and silicon carbide", "design": {"channel": "4H-SiC", "host": "Hf", "guest": "Si", "share": 0.3, "nitrogen": 0}, "what": "one periodic stack of amorphous Hf₀.₇Si₀.₃O₂ and 4H-SiC(0001), with two interfaces", "formula": "Hf23C120H24O78Si130", "method": "Quenched from the melt with the learned potential PET-MAD, and partly relaxed in r²SCAN with the channel's inner planes held. The barriers use this stack's line-up, HSE06 edges for the channel, and dielectric-dependent PBE0 edges for the vibrating glass. The channel is two mirrored halves, whose backs are capped with hydrogen and face each other across a gap.", "check_against_measurements": {"summary": "Barriers for holes were compared with 18 photoemission values from three groups, mostly of simple oxides on GaN. A change of insulator within one group's values was 0.63 eV off, against 1.03 eV for predicting no change, but among the metal oxides alone it was hardly better than predicting no change. Barriers for electrons failed the same check (1.6 eV off, no better than no change), and oxynitrides, the interface's own dipole and the other properties are unchecked.", "properties": {"barrier for holes": {"bar": "missed, with an error in a change of 0.63 eV, where 0.5 was allowed and predicting no change gives 1.03", "least_change_taken_as_resolved": "0.65 eV"}}, "failed": {"barrier for electrons": "an error in a change of 1.63 eV, against a bar of 0.50 and 1.60 for predicting no change"}}, "known_limit": "Against 12 measured cases on GaN and SiC, ten of this method's conduction edges were within about 0.8 eV, as often high as low. MgO's was about 3 eV too low, and that of an oxide of Al and Ti 1.5 eV too high. So a change in the barrier for electrons between insulators was no better than predicting none.", "caveats": ["By our own rule, a cell is partly crystallised if its cations' strongest Bragg peak is over half a perfect crystal's. Glassy ones have 0.15 to 0.4 of it, and some lie between.", "The hybrid's gaps of these glasses can miss those of real films by about 2 eV either way. Silica's is 9.9 eV against a measured 8.9 (Afanas'ev and Stesmans, 2000), and MgO's barriers on GaN are 2.3 eV for holes and 0.1 for electrons, against a measured 1.2 and 2.8 (Supardan and colleagues, 2019)."], "against_photoemission": "This very pair wasn't compared. In the check's HfO₂ on 4H-SiC, the insulator's conduction edge over the channel's valence edge is 0.23 eV above one group's measured value, and the barrier for holes is 0.57 eV above one group's measured value. This design may miss by another amount.", "quench_ps": 13.8, "partly_crystallised": false, "strongest_bragg_peak_of_the_cations": 0.449, "barriers_ev": {"electrons": 1.807, "holes": 1.956}, "r2scan_gap_at_one_k_point_ev": 2.538, "largest_force_left_ev_angstrom": 0.318, "structure_from_learned_potential": {"lattice_angstrom": [[9.228, 5.328, 0.0], [-9.228, 5.328, 0.0], [0.0, 0.0, 44.45]], "sites_fractional": [["Si", 0.0, 0.4948, 0.6173], ["Si", 0.1661, 0.8334, 0.6147], ["Si", 0.9968, 0.9971, 0.6175], ["Si", 0.1686, 0.3307, 0.6166], ["Si", 0.3345, 0.6662, 0.6196], ["Si", 0.3339, 0.163, 0.6144], ["Si", 0.5062, 0.5063, 0.618], ["Si", 0.6665, 0.8347, 0.6154], ["Si", 0.4953, 0.9988, 0.6165], ["Si", 0.6693, 0.3318, 0.6166], ["Si", 0.8321, 0.6649, 0.6159], ["Si", 0.8361, 0.1632, 0.6172], ["C", 0.1668, 0.6641, 0.6036], ["C", 0.3333, 0.9988, 0.6002], ["C", 0.1658, 0.163, 0.6023], ["C", 0.336, 0.5004, 0.6041], ["C", 0.4977, 0.8326, 0.603], ["C", 0.5021, 0.3352, 0.6037], ["C", 0.6676, 0.6679, 0.6017], ["C", 0.8345, 0.9993, 0.602], ["C", 0.6677, 0.1641, 0.6035], ["C", 0.8346, 0.4986, 0.6027], ["C", 0.9977, 0.8321, 0.6026], ["C", 0.0013, 0.3301, 0.6024], ["Si", 0.167, 0.6658, 0.5605], ["Si", 0.3335, 0.9997, 0.5589], ["Si", 0.1658, 0.1657, 0.5599], ["Si", 0.334, 0.5005, 0.5607], ["Si", 0.4989, 0.8329, 0.5603], ["Si", 0.5006, 0.3343, 0.5603], ["Si", 0.6665, 0.6667, 0.5597], ["Si", 0.8339, 0.0002, 0.5598], ["Si", 0.6669, 0.166, 0.5603], ["Si", 0.8337, 0.4997, 0.56], ["Si", 0.9993, 0.8334, 0.5599], ["Si", 0.0001, 0.3326, 0.5601], ["C", 0.1667, 0.5, 0.5458], ["C", 0.3333, 0.8333, 0.5458], ["C", 0.1667, 1.0, 0.5458], ["C", 0.3333, 0.3333, 0.5458], ["C", 0.5, 0.6667, 0.5458], ["C", 0.5, 0.1667, 0.5458], ["C", 0.6667, 0.5, 0.5458], ["C", 0.8333, 0.8333, 0.5458], ["C", 0.6667, 1.0, 0.5458], ["C", 0.8333, 0.3333, 0.5458], ["C", 0.0, 0.6667, 0.5458], ["C", 0.0, 0.1667, 0.5458], ["Si", 0.1667, 0.5, 0.5032], ["Si", 0.3333, 0.8333, 0.5032], ["Si", 0.1667, 1.0, 0.5032], ["Si", 0.3333, 0.3333, 0.5032], ["Si", 0.5, 0.6667, 0.5032], ["Si", 0.5, 0.1667, 0.5032], ["Si", 0.6667, 0.5, 0.5032], ["Si", 0.8333, 0.8333, 0.5032], ["Si", 0.6667, 1.0, 0.5032], ["Si", 0.8333, 0.3333, 0.5032], ["Si", 0.0, 0.6667, 0.5032], ["Si", 0.0, 0.1667, 0.5032], ["C", 0.1667, 0.6667, 0.489], ["C", 0.3333, 0.0, 0.489], ["C", 0.1667, 0.1667, 0.489], ["C", 0.3333, 0.5, 0.489], ["C", 0.5, 0.8333, 0.489], ["C", 0.5, 0.3333, 0.489], ["C", 0.6667, 0.6667, 0.489], ["C", 0.8333, 0.0, 0.489], ["C", 0.6667, 0.1667, 0.489], ["C", 0.8333, 0.5, 0.489], ["C", 0.0, 0.8333, 0.489], ["C", 0.0, 0.3333, 0.489], ["Si", 0.1667, 0.6667, 0.4466], ["Si", 0.3333, 0.0, 0.4466], ["Si", 0.1667, 0.1667, 0.4466], ["Si", 0.3333, 0.5, 0.4466], ["Si", 0.5, 0.8333, 0.4466], ["Si", 0.5, 0.3333, 0.4466], ["Si", 0.6667, 0.6667, 0.4466], ["Si", 0.8333, 0.0, 0.4466], ["Si", 0.6667, 0.1667, 0.4466], ["Si", 0.8333, 0.5, 0.4466], ["Si", 0.0, 0.8333, 0.4466], ["Si", 0.0, 0.3333, 0.4466], ["C", 1.0, 0.5, 0.4325], ["C", 0.1667, 0.8333, 0.4325], ["C", 0.0, 0.0, 0.4325], ["C", 0.1667, 0.3333, 0.4325], ["C", 0.3333, 0.6667, 0.4325], ["C", 0.3333, 0.1667, 0.4325], ["C", 0.5, 0.5, 0.4325], ["C", 0.6667, 0.8333, 0.4325], ["C", 0.5, 1.0, 0.4325], ["C", 0.6667, 0.3333, 0.4325], ["C", 0.8333, 0.6667, 0.4325], ["C", 0.8333, 0.1667, 0.4325], ["Si", 1.0, 0.5, 0.3899], ["Si", 0.1667, 0.8333, 0.3899], ["Si", 0.0, 0.0, 0.3899], ["Si", 0.1667, 0.3333, 0.3899], ["Si", 0.3333, 0.6667, 0.3899], ["Si", 0.3333, 0.1667, 0.3899], ["Si", 0.5, 0.5, 0.3899], ["Si", 0.6667, 0.8333, 0.3899], ["Si", 0.5, 1.0, 0.3899], ["Si", 0.6667, 0.3333, 0.3899], ["Si", 0.8333, 0.6667, 0.3899], ["Si", 0.8333, 0.1667, 0.3899], ["C", 0.1667, 0.6667, 0.3758], ["C", 0.3333, 0.0, 0.3758], ["C", 0.1667, 0.1667, 0.3758], ["C", 0.3333, 0.5, 0.3758], ["C", 0.5, 0.8333, 0.3758], ["C", 0.5, 0.3333, 0.3758], ["C", 0.6667, 0.6667, 0.3758], ["C", 0.8333, 0.0, 0.3758], ["C", 0.6667, 0.1667, 0.3758], ["C", 0.8333, 0.5, 0.3758], ["C", 0.0, 0.8333, 0.3758], ["C", 0.0, 0.3333, 0.3758], ["H", 0.1667, 0.6667, 0.3517], ["H", 0.3333, 0.0, 0.3517], ["H", 0.1667, 0.1667, 0.3517], ["H", 0.3333, 0.5, 0.3517], ["H", 0.5, 0.8333, 0.3517], ["H", 0.5, 0.3333, 0.3517], ["H", 0.6667, 0.6667, 0.3517], ["H", 0.8333, 0.0, 0.3517], ["H", 0.6667, 0.1667, 0.3517], ["H", 0.8333, 0.5, 0.3517], ["H", 0.0, 0.8333, 0.3517], ["H", 0.0, 0.3333, 0.3517], ["Si", 0.9985, 0.5016, 0.9992], ["Si", 0.1695, 0.843, 0.9979], ["Si", 0.9954, 0.9972, 0.0], ["Si", 0.1666, 0.3375, 0.0014], ["Si", 0.3361, 0.673, 0.9999], ["Si", 0.3321, 0.1724, 0.0001], ["Si", 0.498, 0.5021, 0.0013], ["Si", 0.664, 0.8346, 0.0011], ["Si", 0.5024, 0.0021, 0.0009], ["Si", 0.6661, 0.3351, 0.9994], ["Si", 0.8315, 0.6666, 0.9994], ["Si", 0.8351, 0.1715, 0.0017], ["C", 0.1667, 0.6715, 0.0119], ["C", 0.3362, 0.0067, 0.0134], ["C", 0.1634, 0.1668, 0.014], ["C", 0.3324, 0.5042, 0.0147], ["C", 0.4999, 0.8357, 0.0157], ["C", 0.4998, 0.3354, 0.0141], ["C", 0.6657, 0.6684, 0.014], ["C", 0.8319, 0.0014, 0.0141], ["C", 0.6673, 0.1697, 0.0144], ["C", 0.8323, 0.5012, 0.0139], ["C", 0.9994, 0.8339, 0.0136], ["C", 0.0015, 0.3375, 0.0148], ["Si", 0.1665, 0.6678, 0.0557], ["Si", 0.3337, 0.0013, 0.0564], ["Si", 0.166, 0.1662, 0.0567], ["Si", 0.3331, 0.5011, 0.057], ["Si", 0.4999, 0.8335, 0.0573], ["Si", 0.5001, 0.3333, 0.0567], ["Si", 0.6665, 0.6669, 0.0567], ["Si", 0.8331, 0.0, 0.0568], ["Si", 0.6666, 0.1672, 0.0568], ["Si", 0.8332, 0.5003, 0.0564], ["Si", 0.0001, 0.8332, 0.0563], ["Si", 0.0005, 0.3344, 0.057], ["C", 0.1667, 0.5, 0.0707], ["C", 0.3333, 0.8333, 0.0707], ["C", 0.1667, 1.0, 0.0707], ["C", 0.3333, 0.3333, 0.0707], ["C", 0.5, 0.6667, 0.0707], ["C", 0.5, 0.1667, 0.0707], ["C", 0.6667, 0.5, 0.0707], ["C", 0.8333, 0.8333, 0.0707], ["C", 0.6667, 1.0, 0.0707], ["C", 0.8333, 0.3333, 0.0707], ["C", 0.0, 0.6667, 0.0707], ["C", 0.0, 0.1667, 0.0707], ["Si", 0.1667, 0.5, 0.1133], ["Si", 0.3333, 0.8333, 0.1133], ["Si", 0.1667, 1.0, 0.1133], ["Si", 0.3333, 0.3333, 0.1133], ["Si", 0.5, 0.6667, 0.1133], ["Si", 0.5, 0.1667, 0.1133], ["Si", 0.6667, 0.5, 0.1133], ["Si", 0.8333, 0.8333, 0.1133], ["Si", 0.6667, 1.0, 0.1133], ["Si", 0.8333, 0.3333, 0.1133], ["Si", 0.0, 0.6667, 0.1133], ["Si", 0.0, 0.1667, 0.1133], ["C", 0.1667, 0.6667, 0.1275], ["C", 0.3333, 0.0, 0.1275], ["C", 0.1667, 0.1667, 0.1275], ["C", 0.3333, 0.5, 0.1275], ["C", 0.5, 0.8333, 0.1275], ["C", 0.5, 0.3333, 0.1275], ["C", 0.6667, 0.6667, 0.1275], ["C", 0.8333, 0.0, 0.1275], ["C", 0.6667, 0.1667, 0.1275], ["C", 0.8333, 0.5, 0.1275], ["C", 0.0, 0.8333, 0.1275], ["C", 0.0, 0.3333, 0.1275], ["Si", 0.1667, 0.6667, 0.1699], ["Si", 0.3333, 0.0, 0.1699], ["Si", 0.1667, 0.1667, 0.1699], ["Si", 0.3333, 0.5, 0.1699], ["Si", 0.5, 0.8333, 0.1699], ["Si", 0.5, 0.3333, 0.1699], ["Si", 0.6667, 0.6667, 0.1699], ["Si", 0.8333, 0.0, 0.1699], ["Si", 0.6667, 0.1667, 0.1699], ["Si", 0.8333, 0.5, 0.1699], ["Si", 0.0, 0.8333, 0.1699], ["Si", 0.0, 0.3333, 0.1699], ["C", 1.0, 0.5, 0.184], ["C", 0.1667, 0.8333, 0.184], ["C", 0.0, 0.0, 0.184], ["C", 0.1667, 0.3333, 0.184], ["C", 0.3333, 0.6667, 0.184], ["C", 0.3333, 0.1667, 0.184], ["C", 0.5, 0.5, 0.184], ["C", 0.6667, 0.8333, 0.184], ["C", 0.5, 1.0, 0.184], ["C", 0.6667, 0.3333, 0.184], ["C", 0.8333, 0.6667, 0.184], ["C", 0.8333, 0.1667, 0.184], ["Si", 1.0, 0.5, 0.2266], ["Si", 0.1667, 0.8333, 0.2266], ["Si", 0.0, 0.0, 0.2266], ["Si", 0.1667, 0.3333, 0.2266], ["Si", 0.3333, 0.6667, 0.2266], ["Si", 0.3333, 0.1667, 0.2266], ["Si", 0.5, 0.5, 0.2266], ["Si", 0.6667, 0.8333, 0.2266], ["Si", 0.5, 1.0, 0.2266], ["Si", 0.6667, 0.3333, 0.2266], ["Si", 0.8333, 0.6667, 0.2266], ["Si", 0.8333, 0.1667, 0.2266], ["C", 0.1667, 0.6667, 0.2408], ["C", 0.3333, 0.0, 0.2408], ["C", 0.1667, 0.1667, 0.2408], ["C", 0.3333, 0.5, 0.2408], ["C", 0.5, 0.8333, 0.2408], ["C", 0.5, 0.3333, 0.2408], ["C", 0.6667, 0.6667, 0.2408], ["C", 0.8333, 0.0, 0.2408], ["C", 0.6667, 0.1667, 0.2408], ["C", 0.8333, 0.5, 0.2408], ["C", 0.0, 0.8333, 0.2408], ["C", 0.0, 0.3333, 0.2408], ["H", 0.1667, 0.6667, 0.2648], ["H", 0.3333, 0.0, 0.2648], ["H", 0.1667, 0.1667, 0.2648], ["H", 0.3333, 0.5, 0.2648], ["H", 0.5, 0.8333, 0.2648], ["H", 0.5, 0.3333, 0.2648], ["H", 0.6667, 0.6667, 0.2648], ["H", 0.8333, 0.0, 0.2648], ["H", 0.6667, 0.1667, 0.2648], ["H", 0.8333, 0.5, 0.2648], ["H", 0.0, 0.8333, 0.2648], ["H", 0.0, 0.3333, 0.2648], ["O", 0.1179, 0.1535, 0.9176], ["O", 0.6845, 0.6326, 0.8959], ["O", 0.1831, 0.342, 0.9639], ["O", 0.6166, 0.9501, 0.765], ["Hf", 0.4127, 0.5012, 0.7731], ["O", 0.9849, 0.4817, 0.9628], ["Hf", 0.3869, 0.8253, 0.7792], ["Si", 0.9638, 0.5216, 0.8677], ["O", 0.3421, 0.6661, 0.6562], ["O", 0.7678, 0.1283, 0.7092], ["O", 0.1599, 0.3169, 0.7583], ["Hf", 0.7577, 0.9493, 0.6893], ["O", 0.5341, 0.1941, 0.703], ["O", 0.9938, 0.0036, 0.6553], ["O", 0.358, 0.5353, 0.732], ["Si", 0.163, 0.9486, 0.8105], ["Hf", 0.0275, 0.0922, 0.761], ["O", 0.5099, 0.0387, 0.8714], ["O", 0.4291, 0.0305, 0.7512], ["Si", 0.6855, 0.6159, 0.6756], ["O", 0.8436, 0.5245, 0.8452], ["Hf", 0.2171, 0.5481, 0.8416], ["O", 0.0223, 0.8327, 0.8283], ["O", 0.1979, 0.2274, 0.8608], ["O", 0.5816, 0.2407, 0.8272], ["O", 0.263, 0.6711, 0.8077], ["Hf", 0.1779, 0.0053, 0.9285], ["O", 0.8122, 0.1829, 0.9085], ["O", 0.1688, 0.3145, 0.6533], ["O", 0.6497, 0.6079, 0.8217], ["Hf", 0.82, 0.7625, 0.9249], ["O", 0.1417, 0.0891, 0.8025], ["O", 0.307, 0.4377, 0.8147], ["O", 0.6503, 0.8349, 0.9636], ["Si", 0.668, 0.3374, 0.6891], ["O", 0.1495, 0.471, 0.7041], ["O", 0.3569, 0.3862, 0.914], ["O", 0.8435, 0.732, 0.7691], ["O", 0.171, 0.0446, 0.7468], ["Hf", 0.1711, 0.1553, 0.6782], ["O", 0.8202, 0.6589, 0.6528], ["O", 0.6692, 0.3283, 0.9626], ["O", 0.3824, 0.6052, 0.8675], ["O", 0.7863, 0.2026, 0.7833], ["O", 0.3141, 0.3012, 0.7114], ["Hf", 0.3244, 0.2651, 0.8242], ["Hf", 0.1765, 0.8512, 0.7333], ["O", 0.0141, 0.8392, 0.9098], ["Hf", 0.7872, 0.5404, 0.7447], ["O", 0.4949, 0.966, 0.8148], ["Hf", 0.657, 0.1408, 0.7445], ["Hf", 0.8268, 0.3484, 0.9359], ["O", 0.8478, 0.1856, 0.9648], ["O", 0.8869, 0.4721, 0.9002], ["O", 0.821, 0.3842, 0.7071], ["O", 0.5356, 0.5332, 0.6552], ["Si", 0.3217, 0.269, 0.8865], ["O", 0.8505, 0.9602, 0.788], ["Hf", 0.9314, 0.1091, 0.9319], ["Hf", 0.5642, 0.609, 0.861], ["O", 0.9846, 0.4011, 0.8457], ["Si", 0.3167, 0.9684, 0.6706], ["O", 0.4746, 0.484, 0.9648], ["Hf", 0.952, 0.3239, 0.6853], ["Hf", 0.8482, 0.6631, 0.8114], ["O", 0.6623, 0.4832, 0.6987], ["Hf", 0.7958, 0.3249, 0.8185], ["Si", 0.5068, 0.8414, 0.9489], ["O", 0.6283, 0.3162, 0.7522], ["O", 0.055, 0.2133, 0.7076], ["O", 0.8057, 0.9354, 0.909], ["O", 0.6756, 0.3294, 0.6534], ["O", 0.4684, 1.0, 0.6531], ["O", 0.3221, 0.1969, 0.9622], ["O", 0.9914, 0.4694, 0.6534], ["O", 0.5653, 0.8259, 0.712], ["O", 0.1858, 0.8806, 0.9624], ["Hf", 0.7017, 0.9805, 0.8106], ["O", 0.9807, 0.9879, 0.9628], ["O", 0.5102, 0.9844, 0.9642], ["O", 0.2431, 0.0228, 0.698], ["O", 0.5259, 0.8616, 0.9138], ["O", 0.8431, 0.1551, 0.6545], ["O", 0.5153, 0.7153, 0.7832], ["O", 0.8464, 0.4977, 0.787], ["O", 0.3077, 0.8492, 0.6964], ["Si", 0.2079, 0.3725, 0.7229], ["O", 0.3326, 0.1314, 0.8993], ["O", 0.6563, 0.8528, 0.8496], ["O", 0.6044, 0.5645, 0.7518], ["O", 0.8195, 0.6642, 0.9632], ["O", 0.3271, 0.1424, 0.6515], ["O", 0.2027, 0.871, 0.7836], ["O", 0.6716, 0.8422, 0.6516], ["O", 0.1751, 0.8542, 0.6508], ["O", 0.3115, 0.0461, 0.8323], ["O", 0.8699, 0.9648, 0.7304], ["Hf", 0.6664, 0.9953, 0.8822], ["O", 0.3648, 0.6975, 0.9631], ["Si", 0.4783, 0.074, 0.8384], ["Si", 0.3311, 0.3523, 0.9491], ["Hf", 0.3516, 0.6884, 0.7013], ["O", 0.4003, 0.3027, 0.7788], ["O", 0.459, 0.3744, 0.8623], ["O", 0.9861, 0.6859, 0.7275], ["O", 0.2724, 0.7269, 0.743], ["Hf", 0.6963, 0.7929, 0.7516], ["Hf", 0.4051, 0.2024, 0.7392], ["O", 0.1301, 0.6446, 0.8679], ["O", 0.7358, 0.7416, 0.7006], ["O", 0.7655, 0.1337, 0.8416]]}, "structure_after_r2scan": {"lattice_angstrom": [[9.228, 5.328, 0.0], [-9.228, 5.328, 0.0], [0.0, 0.0, 44.45]], "sites_fractional": [["Si", 0.0019, 0.5001, 0.6165], ["Si", 0.1672, 0.8364, 0.6148], ["Si", 0.9984, 0.9997, 0.6167], ["Si", 0.1688, 0.3345, 0.6161], ["Si", 0.3342, 0.6685, 0.6188], ["Si", 0.3336, 0.1652, 0.6143], ["Si", 0.5079, 0.5081, 0.6181], ["Si", 0.668, 0.8388, 0.6162], ["Si", 0.495, 0.0015, 0.6165], ["Si", 0.669, 0.3335, 0.6161], ["Si", 0.8333, 0.6676, 0.6155], ["Si", 0.8352, 0.1664, 0.616], ["C", 0.1678, 0.6677, 0.603], ["C", 0.3332, 0.0013, 0.6001], ["C", 0.1666, 0.1669, 0.6022], ["C", 0.3372, 0.5025, 0.6041], ["C", 0.4987, 0.8352, 0.6033], ["C", 0.5021, 0.3367, 0.6036], ["C", 0.6683, 0.6708, 0.602], ["C", 0.8351, 0.0018, 0.6017], ["C", 0.6667, 0.1659, 0.6029], ["C", 0.8347, 0.5007, 0.6025], ["C", 0.999, 0.834, 0.6023], ["C", 0.0019, 0.334, 0.602], ["Si", 0.1671, 0.6666, 0.5603], ["Si", 0.3334, 1.0, 0.5589], ["Si", 0.166, 0.1662, 0.5598], ["Si", 0.3346, 0.5009, 0.5607], ["Si", 0.4992, 0.8334, 0.5605], ["Si", 0.5005, 0.3344, 0.5603], ["Si", 0.6665, 0.6674, 0.5599], ["Si", 0.8338, 0.0002, 0.5597], ["Si", 0.6665, 0.1661, 0.5601], ["Si", 0.8337, 0.5, 0.56], ["Si", 0.9994, 0.8335, 0.5598], ["Si", 0.0003, 0.3333, 0.5598], ["C", 0.1667, 0.5, 0.5458], ["C", 0.3333, 0.8333, 0.5458], ["C", 0.1667, 1.0, 0.5458], ["C", 0.3333, 0.3333, 0.5458], ["C", 0.5, 0.6667, 0.5458], ["C", 0.5, 0.1667, 0.5458], ["C", 0.6667, 0.5, 0.5458], ["C", 0.8333, 0.8333, 0.5458], ["C", 0.6667, 1.0, 0.5458], ["C", 0.8333, 0.3333, 0.5458], ["C", 0.0, 0.6667, 0.5458], ["C", 0.0, 0.1667, 0.5458], ["Si", 0.1667, 0.5, 0.5032], ["Si", 0.3333, 0.8333, 0.5032], ["Si", 0.1667, 1.0, 0.5032], ["Si", 0.3333, 0.3333, 0.5032], ["Si", 0.5, 0.6667, 0.5032], ["Si", 0.5, 0.1667, 0.5032], ["Si", 0.6667, 0.5, 0.5032], ["Si", 0.8333, 0.8333, 0.5032], ["Si", 0.6667, 1.0, 0.5032], ["Si", 0.8333, 0.3333, 0.5032], ["Si", 0.0, 0.6667, 0.5032], ["Si", 0.0, 0.1667, 0.5032], ["C", 0.1667, 0.6667, 0.489], ["C", 0.3333, 0.0, 0.489], ["C", 0.1667, 0.1667, 0.489], ["C", 0.3333, 0.5, 0.489], ["C", 0.5, 0.8333, 0.489], ["C", 0.5, 0.3333, 0.489], ["C", 0.6667, 0.6667, 0.489], ["C", 0.8333, 0.0, 0.489], ["C", 0.6667, 0.1667, 0.489], ["C", 0.8333, 0.5, 0.489], ["C", 0.0, 0.8333, 0.489], ["C", 0.0, 0.3333, 0.489], ["Si", 0.1667, 0.6667, 0.4466], ["Si", 0.3333, 0.0, 0.4466], ["Si", 0.1667, 0.1667, 0.4466], ["Si", 0.3333, 0.5, 0.4466], ["Si", 0.5, 0.8333, 0.4466], ["Si", 0.5, 0.3333, 0.4466], ["Si", 0.6667, 0.6667, 0.4466], ["Si", 0.8333, 0.0, 0.4466], ["Si", 0.6667, 0.1667, 0.4466], ["Si", 0.8333, 0.5, 0.4466], ["Si", 0.0, 0.8333, 0.4466], ["Si", 0.0, 0.3333, 0.4466], ["C", 1.0, 0.5, 0.4325], ["C", 0.1667, 0.8333, 0.4325], ["C", 0.0, 0.0, 0.4325], ["C", 0.1667, 0.3333, 0.4325], ["C", 0.3333, 0.6667, 0.4325], ["C", 0.3333, 0.1667, 0.4325], ["C", 0.5, 0.5, 0.4325], ["C", 0.6667, 0.8333, 0.4325], ["C", 0.5, 1.0, 0.4325], ["C", 0.6667, 0.3333, 0.4325], ["C", 0.8333, 0.6667, 0.4325], ["C", 0.8333, 0.1667, 0.4325], ["Si", 1.0, 0.5, 0.3899], ["Si", 0.1667, 0.8333, 0.3899], ["Si", 0.0, 0.0, 0.3899], ["Si", 0.1667, 0.3333, 0.3899], ["Si", 0.3333, 0.6667, 0.3899], ["Si", 0.3333, 0.1667, 0.3899], ["Si", 0.5, 0.5, 0.3899], ["Si", 0.6667, 0.8333, 0.3899], ["Si", 0.5, 1.0, 0.3899], ["Si", 0.6667, 0.3333, 0.3899], ["Si", 0.8333, 0.6667, 0.3899], ["Si", 0.8333, 0.1667, 0.3899], ["C", 0.1667, 0.6667, 0.3758], ["C", 0.3333, 0.0, 0.3758], ["C", 0.1667, 0.1667, 0.3758], ["C", 0.3333, 0.5, 0.3758], ["C", 0.5, 0.8333, 0.3758], ["C", 0.5, 0.3333, 0.3758], ["C", 0.6667, 0.6667, 0.3758], ["C", 0.8333, 0.0, 0.3758], ["C", 0.6667, 0.1667, 0.3758], ["C", 0.8333, 0.5, 0.3758], ["C", 0.0, 0.8333, 0.3758], ["C", 0.0, 0.3333, 0.3758], ["H", 0.1667, 0.6667, 0.3517], ["H", 0.3333, 0.0, 0.3517], ["H", 0.1667, 0.1667, 0.3517], ["H", 0.3333, 0.5, 0.3517], ["H", 0.5, 0.8333, 0.3517], ["H", 0.5, 0.3333, 0.3517], ["H", 0.6667, 0.6667, 0.3517], ["H", 0.8333, 0.0, 0.3517], ["H", 0.6667, 0.1667, 0.3517], ["H", 0.8333, 0.5, 0.3517], ["H", 0.0, 0.8333, 0.3517], ["H", 0.0, 0.3333, 0.3517], ["Si", 0.9986, 0.4982, 0.9991], ["Si", 0.1683, 0.836, 0.9989], ["Si", 0.9972, 0.996, 0.0001], ["Si", 0.1674, 0.3341, 0.001], ["Si", 0.3358, 0.6692, 0.0], ["Si", 0.3323, 0.1683, 0.0003], ["Si", 0.4981, 0.4986, 0.001], ["Si", 0.6639, 0.8308, 0.0011], ["Si", 0.5024, 0.9986, 0.0007], ["Si", 0.6661, 0.3322, 0.9995], ["Si", 0.8308, 0.664, 0.9996], ["Si", 0.8354, 0.1682, 0.0013], ["C", 0.1665, 0.6669, 0.0125], ["C", 0.3358, 0.0026, 0.0133], ["C", 0.1642, 0.1645, 0.0142], ["C", 0.3328, 0.5012, 0.0145], ["C", 0.5001, 0.8329, 0.0156], ["C", 0.5, 0.3326, 0.0141], ["C", 0.6649, 0.6652, 0.0141], ["C", 0.8322, 0.9984, 0.0138], ["C", 0.6675, 0.1667, 0.0141], ["C", 0.8327, 0.499, 0.0138], ["C", 0.9993, 0.8315, 0.0137], ["C", 0.002, 0.3343, 0.0145], ["Si", 0.1663, 0.6666, 0.0559], ["Si", 0.3339, 0.0008, 0.0563], ["Si", 0.1659, 0.1659, 0.0567], ["Si", 0.3331, 0.5006, 0.0568], ["Si", 0.5, 0.833, 0.0572], ["Si", 0.5002, 0.3329, 0.0566], ["Si", 0.666, 0.6662, 0.0567], ["Si", 0.833, 0.9995, 0.0567], ["Si", 0.6666, 0.1667, 0.0566], ["Si", 0.8333, 0.4998, 0.0563], ["Si", 0.9999, 0.8328, 0.0563], ["Si", 0.0007, 0.3339, 0.0568], ["C", 0.1667, 0.5, 0.0707], ["C", 0.3333, 0.8333, 0.0707], ["C", 0.1667, 1.0, 0.0707], ["C", 0.3333, 0.3333, 0.0707], ["C", 0.5, 0.6667, 0.0707], ["C", 0.5, 0.1667, 0.0707], ["C", 0.6667, 0.5, 0.0707], ["C", 0.8333, 0.8333, 0.0707], ["C", 0.6667, 1.0, 0.0707], ["C", 0.8333, 0.3333, 0.0707], ["C", 0.0, 0.6667, 0.0707], ["C", 0.0, 0.1667, 0.0707], ["Si", 0.1667, 0.5, 0.1133], ["Si", 0.3333, 0.8333, 0.1133], ["Si", 0.1667, 1.0, 0.1133], ["Si", 0.3333, 0.3333, 0.1133], ["Si", 0.5, 0.6667, 0.1133], ["Si", 0.5, 0.1667, 0.1133], ["Si", 0.6667, 0.5, 0.1133], ["Si", 0.8333, 0.8333, 0.1133], ["Si", 0.6667, 1.0, 0.1133], ["Si", 0.8333, 0.3333, 0.1133], ["Si", 0.0, 0.6667, 0.1133], ["Si", 0.0, 0.1667, 0.1133], ["C", 0.1667, 0.6667, 0.1275], ["C", 0.3333, 0.0, 0.1275], ["C", 0.1667, 0.1667, 0.1275], ["C", 0.3333, 0.5, 0.1275], ["C", 0.5, 0.8333, 0.1275], ["C", 0.5, 0.3333, 0.1275], ["C", 0.6667, 0.6667, 0.1275], ["C", 0.8333, 0.0, 0.1275], ["C", 0.6667, 0.1667, 0.1275], ["C", 0.8333, 0.5, 0.1275], ["C", 0.0, 0.8333, 0.1275], ["C", 0.0, 0.3333, 0.1275], ["Si", 0.1667, 0.6667, 0.1699], ["Si", 0.3333, 0.0, 0.1699], ["Si", 0.1667, 0.1667, 0.1699], ["Si", 0.3333, 0.5, 0.1699], ["Si", 0.5, 0.8333, 0.1699], ["Si", 0.5, 0.3333, 0.1699], ["Si", 0.6667, 0.6667, 0.1699], ["Si", 0.8333, 0.0, 0.1699], ["Si", 0.6667, 0.1667, 0.1699], ["Si", 0.8333, 0.5, 0.1699], ["Si", 0.0, 0.8333, 0.1699], ["Si", 0.0, 0.3333, 0.1699], ["C", 1.0, 0.5, 0.184], ["C", 0.1667, 0.8333, 0.184], ["C", 0.0, 0.0, 0.184], ["C", 0.1667, 0.3333, 0.184], ["C", 0.3333, 0.6667, 0.184], ["C", 0.3333, 0.1667, 0.184], ["C", 0.5, 0.5, 0.184], ["C", 0.6667, 0.8333, 0.184], ["C", 0.5, 1.0, 0.184], ["C", 0.6667, 0.3333, 0.184], ["C", 0.8333, 0.6667, 0.184], ["C", 0.8333, 0.1667, 0.184], ["Si", 1.0, 0.5, 0.2266], ["Si", 0.1667, 0.8333, 0.2266], ["Si", 0.0, 0.0, 0.2266], ["Si", 0.1667, 0.3333, 0.2266], ["Si", 0.3333, 0.6667, 0.2266], ["Si", 0.3333, 0.1667, 0.2266], ["Si", 0.5, 0.5, 0.2266], ["Si", 0.6667, 0.8333, 0.2266], ["Si", 0.5, 1.0, 0.2266], ["Si", 0.6667, 0.3333, 0.2266], ["Si", 0.8333, 0.6667, 0.2266], ["Si", 0.8333, 0.1667, 0.2266], ["C", 0.1667, 0.6667, 0.2408], ["C", 0.3333, 0.0, 0.2408], ["C", 0.1667, 0.1667, 0.2408], ["C", 0.3333, 0.5, 0.2408], ["C", 0.5, 0.8333, 0.2408], ["C", 0.5, 0.3333, 0.2408], ["C", 0.6667, 0.6667, 0.2408], ["C", 0.8333, 0.0, 0.2408], ["C", 0.6667, 0.1667, 0.2408], ["C", 0.8333, 0.5, 0.2408], ["C", 0.0, 0.8333, 0.2408], ["C", 0.0, 0.3333, 0.2408], ["H", 0.1667, 0.6667, 0.2648], ["H", 0.3333, 0.0, 0.2648], ["H", 0.1667, 0.1667, 0.2648], ["H", 0.3333, 0.5, 0.2648], ["H", 0.5, 0.8333, 0.2648], ["H", 0.5, 0.3333, 0.2648], ["H", 0.6667, 0.6667, 0.2648], ["H", 0.8333, 0.0, 0.2648], ["H", 0.6667, 0.1667, 0.2648], ["H", 0.8333, 0.5, 0.2648], ["H", 0.0, 0.8333, 0.2648], ["H", 0.0, 0.3333, 0.2648], ["O", 0.1151, 0.1443, 0.9154], ["O", 0.6616, 0.6053, 0.8972], ["O", 0.1852, 0.3351, 0.9635], ["O", 0.596, 0.9328, 0.7624], ["Hf", 0.4544, 0.5108, 0.7859], ["O", 0.9847, 0.4777, 0.9627], ["Hf", 0.3701, 0.7984, 0.7787], ["Si", 0.9483, 0.5074, 0.8679], ["O", 0.3328, 0.6641, 0.6554], ["O", 0.704, 0.0581, 0.7073], ["O", 0.0755, 0.2661, 0.7567], ["Hf", 0.8055, 0.9736, 0.6865], ["O", 0.5139, 0.2013, 0.7008], ["O", 0.9971, 0.0074, 0.6543], ["O", 0.3189, 0.5116, 0.755], ["Si", 0.1509, 0.9179, 0.8119], ["Hf", 0.0059, 0.0597, 0.7644], ["O", 0.4962, 0.0174, 0.8707], ["O", 0.4192, 0.0292, 0.7496], ["Si", 0.6911, 0.6173, 0.6755], ["O", 0.82, 0.5027, 0.8468], ["Hf", 0.2046, 0.5338, 0.8441], ["O", 0.012, 0.7968, 0.8291], ["O", 0.1594, 0.1944, 0.8611], ["O", 0.5655, 0.2224, 0.8271], ["O", 0.26, 0.6529, 0.8094], ["Hf", 0.1528, 0.9735, 0.9308], ["O", 0.8145, 0.1792, 0.9079], ["O", 0.166, 0.3239, 0.6532], ["O", 0.6076, 0.5623, 0.8236], ["Hf", 0.7913, 0.7443, 0.9255], ["O", 0.1214, 0.0528, 0.8042], ["O", 0.3, 0.4202, 0.82], ["O", 0.6485, 0.8262, 0.9632], ["Si", 0.6648, 0.3309, 0.6885], ["O", 0.1565, 0.4581, 0.7085], ["O", 0.3511, 0.3604, 0.9136], ["O", 0.8174, 0.7173, 0.7727], ["O", 0.167, 0.0374, 0.7484], ["Hf", 0.1718, 0.1684, 0.6793], ["O", 0.8246, 0.664, 0.6523], ["O", 0.6677, 0.3239, 0.9627], ["O", 0.3647, 0.5788, 0.8715], ["O", 0.7611, 0.187, 0.7824], ["O", 0.2844, 0.3006, 0.7173], ["Hf", 0.2904, 0.2283, 0.8259], ["Hf", 0.1717, 0.8542, 0.733], ["O", 0.9863, 0.8171, 0.9113], ["Hf", 0.7792, 0.5414, 0.7466], ["O", 0.4751, 0.9505, 0.8127], ["Hf", 0.6421, 0.1261, 0.7427], ["Hf", 0.825, 0.3417, 0.9366], ["O", 0.8475, 0.179, 0.9644], ["O", 0.8773, 0.4625, 0.9009], ["O", 0.8067, 0.3393, 0.7054], ["O", 0.5393, 0.5312, 0.6555], ["Si", 0.2675, 0.2171, 0.8896], ["O", 0.8423, 0.9562, 0.7927], ["Hf", 0.9271, 0.103, 0.9305], ["Hf", 0.5174, 0.5352, 0.8654], ["O", 0.9721, 0.3882, 0.846], ["Si", 0.3168, 0.9795, 0.6705], ["O", 0.4755, 0.478, 0.9642], ["Hf", 0.9688, 0.3321, 0.682], ["Hf", 0.8235, 0.643, 0.8138], ["O", 0.6859, 0.4903, 0.6983], ["Hf", 0.7784, 0.3017, 0.8187], ["Si", 0.5036, 0.8344, 0.9489], ["O", 0.6206, 0.3143, 0.7503], ["O", 0.0008, 0.1663, 0.6986], ["O", 0.7993, 0.927, 0.9092], ["O", 0.6761, 0.3324, 0.6528], ["O", 0.4671, 0.0076, 0.6527], ["O", 0.3211, 0.1874, 0.9624], ["O", 0.0021, 0.4842, 0.6531], ["O", 0.5142, 0.7482, 0.7164], ["O", 0.1803, 0.859, 0.9629], ["Hf", 0.6771, 0.9527, 0.8106], ["O", 0.9886, 0.9904, 0.9625], ["O", 0.5111, 0.979, 0.9641], ["O", 0.2313, 0.0246, 0.6976], ["O", 0.52, 0.8492, 0.9139], ["O", 0.8447, 0.166, 0.6531], ["O", 0.5332, 0.7271, 0.789], ["O", 0.8287, 0.488, 0.7886], ["O", 0.3119, 0.8607, 0.6965], ["Si", 0.2035, 0.38, 0.7352], ["O", 0.2966, 0.0854, 0.8998], ["O", 0.6427, 0.8419, 0.8502], ["O", 0.5896, 0.5547, 0.7499], ["O", 0.8144, 0.66, 0.9635], ["O", 0.3221, 0.1449, 0.6514], ["O", 0.1969, 0.8535, 0.7837], ["O", 0.6778, 0.8537, 0.6523], ["O", 0.1775, 0.8578, 0.6508], ["O", 0.2947, 0.0211, 0.8338], ["O", 0.8589, 0.9491, 0.7328], ["Hf", 0.6583, 0.9822, 0.8812], ["O", 0.363, 0.6914, 0.9633], ["Si", 0.4644, 0.0552, 0.8381], ["Si", 0.3328, 0.3423, 0.9492], ["Hf", 0.3276, 0.6823, 0.7001], ["O", 0.384, 0.2887, 0.7816], ["O", 0.4191, 0.3156, 0.8644], ["O", 0.9765, 0.6874, 0.7291], ["O", 0.2519, 0.7174, 0.7418], ["Hf", 0.6659, 0.7826, 0.7469], ["Hf", 0.3987, 0.2032, 0.7409], ["O", 0.1147, 0.6324, 0.8681], ["O", 0.7364, 0.7475, 0.6991], ["O", 0.7477, 0.1174, 0.8413]]}, "definitions": "The barrier for holes is the channel's valence edge less the insulator's, and that for electrons is the insulator's conduction edge less the channel's. By our own rule, the glass's valence edge passes over one filled level for every 20 anions, which in oxides usually puts it 0.2 to 0.7 eV under the highest, and with nitrogen can put it further. Its conduction edge passes over up to as many empty levels that are spread over fewer than ten atoms.", "run_times": ["r²SCAN and HSE06 on the channel's crystal (8 atoms): 8 s on 16 vCPUs (Intel Xeon).", "melt, quench and vibrations of the glass with PET-MAD, 6 runs (102 atoms): 1,969 to 2,621 s each on 4 vCPUs (AMD EPYC).", "r²SCAN relaxation of the glass in the DFT code, 6 runs (102 atoms): 174 to 953 s each on 16 vCPUs (AMD EPYC, Intel Xeon).", "levels of the glass in the DFT code, once with HSE06 and twice with dielectric-dependent PBE0, 6 runs (102 atoms): 341 to 704 s each on 16 vCPUs (AMD EPYC, Intel Xeon).", "melt and quench of the insulator on the channel with PET-MAD, 10 runs (279 atoms): 894 to 1,581 s each on 16 vCPUs (AMD EPYC, Intel Xeon).", "r²SCAN relaxation of the stack in the DFT code, 10 runs (375 atoms): 176 to 565 s each on 16 vCPUs (AMD EPYC, Intel Xeon)."]}